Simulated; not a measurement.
{"material": "P6/mmm LaGa₂(0001) on P6₃/mmc CrSb(0001)", "family": "joints between two conductors", "design": {"substrate": "CrSb", "film": "LaGa2", "fit": 1}, "method": "One abrupt interface between two stoichiometric slabs in vacuum, at 0 K, with the film strained to the substrate. Indices are on the axes of each space group's standard setting. Each crystal was relaxed beforehand in r²SCAN+rVV10 in VASP. The learned potential PET-MAD ranked its faces and endings, and with D3 chose the arrangement, and but for magnetic metals and some other magnets set the film's thinning and inner displacements and each slab's far face, which DFT holds as they are. r²SCAN+rVV10 in our DFT code (PAW, 480 eV, dipole correction) relaxed up to 6 Å on each side of the interface, and the same atoms of each slab alone, for up to three pairs of endings. The values are those of the pair with the highest work of separation less the cost of its two cuts, which is the potential's less what the bare slabs gain in DFT.", "check_against_measurements": {"summary": "The works were compared with published values for 30 pairs. The 6 pairs of solid elements, whose values rest on estimated surface energies, were 0.27 J/m² off (root mean square), but the 24 of a metal on a carbide, nitride or boride, mostly measured as liquid drops and then raised by 28% (the median by which the solid metals' calculated surface energies exceed their liquids' measured surface tensions), were 1.3 J/m² too high on average, and their differences hardly beat predicting none (1.15 against 1.26 J/m²). The work functions of 41 faces, nearly all of elements, were 0.31 eV off, and 0.11 eV too low on average. Works between other compounds, and the distance, are unchecked. About a fifth of the library was added after this comparison: most of its magnets, ordered alloys and semimetals, every crystal of over 24 atoms, and those with Pr, Nd or a noble gas.", "properties": {"work of separation": {"bar": "missed, with an error in a change of 1.18 J/m², against a bar of 0.45 and 1.44 for predicting no change", "least_change_taken_as_resolved": "1.45 J/m²"}, "contact potential": {"bar": "missed, with an error in a change of 0.41 eV, against a bar of 0.30 and 0.82 for predicting no change", "least_change_taken_as_resolved": "0.45 eV"}}}, "warnings": ["r²SCAN often makes a magnetic metal's moments too large, as it may CrSb's.", "Nothing tests how far the two crystals would react in time, or whether this interface could be grown. Other faces, endings or oxygen contents can give very different values."], "substrate": {"formula": "CrSb", "space_group": "P6_3/mmc", "lattice_lengths_A": [4.161, 4.161, 5.501], "face": "(0001)", "cells_in_the_ending": 1, "outer_planes_before_relaxing": "Sb, Cr at 1.4 Å, Sb at 2.8 Å", "on_the_relaxed_bare_face": "each element's outermost atom lies at a depth of 0.0 Å for Sb and 1.1 Å for Cr", "space_group_note": "The group is that without the spins. The cell was relaxed in a magnetic order of lower symmetry.", "bare_work_function_eV": 4.67}, "film": {"formula": "LaGa2", "space_group": "P6/mmm", "lattice_lengths_A": [4.283, 4.283, 4.457], "face": "(0001)", "cells_in_the_ending": 1, "outer_planes_before_relaxing": "La, Ga₂ at 2.2 Å", "on_the_relaxed_bare_face": "each element's outermost atom lies at a depth of 0.0 Å for La and 2.0 Å for Ga", "note": "The lattice lengths are the unstrained crystal's, and the bare levels the strained film's.", "bare_work_function_eV": 3.29}, "fit": "1 cell of LaGa₂(0001) on 1 of CrSb(0001), with [2-1-10] along [11-20], in 15.0 Å² and 19 atoms; the film is strained by −2.9% and −2.9% in the plane and +2.9% along its normal", "values": {"work_of_separation_J_per_m2": 3.11, "shortest_distance_across_A": 3.21, "contact_potential_eV": -1.38}, "standard_errors": {}, "definitions": {"work_of_separation_J_per_m2": "The energy to part the interface into two relaxed slabs, with the film still strained.", "shortest_distance_across_A": "The shortest distance between an atom of the substrate and one of the film.", "contact_potential_eV": "The film's work function less the substrate's, on the bare faces that join."}, "search": ["the learned potential PET-MAD, with D3's dispersion, relaxed 32 placings of 4 pairs of endings, and has a work of separation of 3.08 J/m² for this one", "CrSb ends, before relaxing and in one cell of its face, in Sb, Cr at 1.4 Å, Sb at 2.8 Å", "LaGa₂ ends, before relaxing and in one cell of its face, in La, Ga₂ at 2.2 Å", "the potential has no spin, and was given V in place of Cr", "in the search, magnetic CrSb kept its bulk's structure throughout"], "other_endings": ["in the same DFT with CrSb ending in Cr, Sb at 1.4 Å, Cr at 2.8 Å and LaGa₂ ending in Ga₂, La at 2.2 Å, which ranks 0.27 J/m² behind: contact potential +1.01 eV and work of separation 2.96 J/m², with a bare work function of 3.45 eV for CrSb, a bare work function of 4.46 eV for LaGa₂ and Ga–Cr nearest across (its joined cell's furthest atom, of Ga, moved 0.33 Å)"], "bonding": "shortest distance across 3.21 Å (La–Sb, the film's atom first); contacts within 1.17 times their covalent radii and 0.7 Å of both atoms' shortest: La–Sb 20.0 per nm² at 3.21–3.22 Å", "magnetism": ["bulk CrSb is antiferromagnetic, with 3.4 µB on Cr, which came lowest from 6 collinear starts in VASP's r²SCAN before it was relaxed, by 107 meV for each magnetic atom; longer and non-collinear orders weren't tried, and the real crystal's may differ", "in our DFT code's spheres, which differ from VASP's, its magnetic atoms nearest the interface have 3.2 µB on Cr, against 3.0 µB on Cr at the bare face; inside the slab they have 3.2 µB on Cr", "CrSb's cells are counted as magnetic ones, and its slab's moments needn't cancel", "with spins started as in the bulk, the joined cell has −4.3 µB, and its parts −3.9"], "moments_of_the_structures_atoms_bohr_magnetons": [-3.97, 0.01, 3.06, 0.01, -3.22, 0.01, 3.24, -0.01, -3.16, 0.12, 0.0, 0.0, 0.0, -0.0, 0.0, -0.0, 0.01, 0.0, 0.09], "structure": {"cell_A": [[4.161, 0.0, 0.0], [-2.08, 3.603, 0.0], [0.0, 0.0, 40.32]], "symbols": "Cr Sb Cr Sb Cr Sb Cr Sb Cr Sb Ga Ga La Ga Ga La Ga Ga La", "substrate_atoms": 10, "positions_from_the_learned_potential_A": [[0.0, 0.0, 7.43], [2.08, 1.2, 8.8], [0.0, 0.0, 10.18], [-0.0, 2.4, 11.55], [0.0, 0.0, 12.93], [2.08, 1.2, 14.3], [0.0, 0.0, 15.68], [-0.0, 2.4, 17.05], [0.0, 0.0, 18.43], [2.08, 1.2, 19.8], [2.07, 1.18, 32.89], [2.07, 3.59, 32.89], [-0.0, 2.39, 30.85], [2.07, 1.19, 28.63], [2.07, 3.6, 28.63], [-0.01, 2.41, 26.36], [2.07, 1.19, 24.26], [2.07, 3.59, 23.99], [-0.0, 2.4, 21.88]], "relaxed_positions_A": [[0.0, 0.0, 7.43], [2.08, 1.2, 8.8], [0.0, 0.0, 10.18], [0.0, 2.4, 11.55], [0.0, 0.0, 12.93], [2.08, 1.2, 14.3], [0.0, -0.0, 15.69], [-0.0, 2.4, 17.04], [-0.0, -0.0, 18.46], [2.08, 1.2, 19.73], [2.07, 1.19, 32.94], [2.07, 3.59, 32.94], [-0.0, 2.4, 30.9], [2.07, 1.2, 28.68], [2.07, 3.6, 28.68], [-0.01, 2.4, 26.39], [2.07, 1.2, 24.24], [2.07, 3.6, 24.0], [-0.01, 2.4, 21.86]], "largest_force_eV_per_A": 0.072}, "run_times": ["structure search with the learned potential PET-MAD and D3 (19 atoms): 78 s on 16 vCPUs (AMD EPYC).", "r²SCAN+rVV10 relaxation of a slab in our DFT code, 3 runs (9 to 19 atoms): 51 to 318 s each on 16 vCPUs (AMD EPYC).", "r²SCAN+rVV10 single point of a slab in our DFT code, 3 runs (9 to 19 atoms): 38 to 1,185 s each on 16 vCPUs (AMD EPYC, Intel Xeon).", "r²SCAN+rVV10 relaxation of a slab in our DFT code, 3 runs (10 to 19 atoms): 41 to 172 s each on 16 vCPUs (AMD EPYC).", "r²SCAN+rVV10 single point of a slab in our DFT code, 3 runs (10 to 19 atoms): 24 to 126 s each on 16 vCPUs (AMD EPYC)."]}